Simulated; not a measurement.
{"title": "A matched pair for the selective deposition of Ru: Ru(dmbd)(CO)₃, with no inhibitor, on Ru(0001) and on fluorinated Si₃N₄", "precursor": "Ru(dmbd)(CO)₃ [tricarbonyl(2,3-dimethylbutadiene)ruthenium]", "co-reactant": "H₂ [hydrogen]", "series": ["Selective deposition: each precursor, with no inhibitor, on two surfaces. The first is bare Ru(0001), and the second is amorphous Si₃N₄ with 4.3 F and 4.3 NH per nm²", "Selective deposition: Ru(dmbd)(CO)₃ [tricarbonyl(2,3-dimethylbutadiene)ruthenium], with no inhibitor, on two surfaces. The first is bare Ru(0001), and the second is each member in turn"], "method": "Plane-wave PAW DFT, on periodic slabs. Learned potentials quenched any glass and proposed the poses and paths, and r²SCAN+rVV10 refined the lowest, so it gives the structures, bond lengths and charges. The other functionals' energies are single points on those structures, with hybrids only where the slab has a gap. A lower pose or path may exist, and only a few sorts of first reaction were searched.", "known_errors": "Such calculations failed our test of whether they predict a measured selectivity. A kinetic rule, which we fixed beforehand, turned their energies into a call of growth on one surface, on the other, or with no selectivity. It was right for 22 of 50 published cases (44%), where always saying “no selectivity” is right for 25. Of the 25 selective cases it got 6 and had 3 backwards, and it called 9 of the other 25 selective. Where all the functionals agreed it was right for 19 of 38. On 24 further cases it got 11, as does that same guess. This tests the slabs, the energies and that rule together, and says nothing of any one energy's accuracy. The simpler comparisons of rates that are given here weren't tested themselves, and neither they nor the methods' agreement should be read as a forecast of whether or where a film grows. Each surface is one small, ideal patch, which is taken to stay as it is. A rate is that of the most reactive site that was found, however scarce, so a face with few such sites can seem as reactive as one with many. Steps, grain boundaries, dirt, later reactions, the precursor's decomposition in the gas and the growth of nuclei are left out, so a ratio of first steps' rates isn't a film's selectivity. This method's transition states missed our check against measurements: r²SCAN+rVV10 put 18 of 19, mostly of small molecules on silicon and metals, lower against the gas than experiments do, and was off by 0.38 eV on average (76% of their mean size, or 3.7 decades in a rate at 250 °C), and rev-vdW-DF2 by 0.30 eV (59%). A second check judged r²SCAN+rVV10's mean errors by pass marks that we fixed beforehand. Its measurements are mostly of small molecules, and its desorptions mostly of weakly bound ones, near 200 K. The 55 free-energy barriers to desorption from metals were 22% off, mostly too high, which passes, but is no better than guessing one value for all (rev-vdW-DF2 was 30% off, mostly too low, and misses). Without Au and Ag r²SCAN+rVV10's error is 32%, which would miss. The 31 on bare oxides and graphite were 18% off, which passes (rev-vdW-DF2 was 29% off, and misses). The 20 prefactors of desorption were 1.5 decades off, mostly too high, which only just passes, but is no better than guessing one value for all. The 16 free-energy barriers to a first reaction on metals were 26% off, mostly too low, which misses (rev-vdW-DF2 was 26% off, mostly too low, and misses). The 14 free-energy barriers to a layer's decomposition on metals were 51% off, mostly too high, which misses, and is no better than guessing one value for all (rev-vdW-DF2 was 50% off, and misses). The worst was four times too high, in a perfect layer that left its fragments no free site, and 3 more layers gave no value. The 10 chances that a precursor reacts at a collision were 4.2 decades off, too high in 8, which misses, and is no better than guessing one value for all (rev-vdW-DF2 was 4.0 decades off, too high in 8, and misses). About half of those references are our estimates from the dose that saturates a face, whereas the calculation is for its best site. The 12 chances that H₂ or CH₄ reacts at a collision with a metal were 1.6 decades off, too high in 12, which passes (rev-vdW-DF2 was 1.0 decades off, too high in 10, and passes). The 43 full layers' densities were 27% off, which misses. On metals the outcome was right for 42 of 43 molecules that react on heating, and 18 of 27 that leave whole, which misses. Another 5 of its slowest cases hadn't ended. No rate was checked for a precursor of Mo, Ru or Hf, on a native oxide, or for any precursor on a layer. The fluorinated Si₃N₄ slab isn't in its lowest form. The values here count from the slab as it was prepared, unless they say otherwise.", "definitions": "Energies are electronic ones, in eV, with no zero-point term. A binding energy, a top and a reaction energy count from the surface and the molecule apart, and are negative where they lie lower. A reaction's top is its highest saddle, or what stands in for one, and its products may lie higher still. Its barrier is that top above the whole molecule's bound state, as it's given. No barrier was searched between that state and the gas or a path's start, so the desorption barrier is taken as the binding's size. A reaction's values are those of the site where its path was followed, and its product may lie lower at another. A table of the fastest reaction's rates takes each method's own fastest at each temperature. A star marks what is bound to the surface, and ·H a molecule or ligand that has taken up a hydrogen.", "rates": {"about": "Rates are by transition-state theory, from each named method's energies on r²SCAN+rVV10's structures, with a value for each temperature. The spread is the range of the methods' logarithms. rev-vdW-DF2 and optB88-vdW are close kin, so their agreement shows little. Gases are ideal, with their translation, rigid rotation, symmetry number and spin. Calculated vibrations are r²SCAN+rVV10's harmonic ones, of the whole molecule and of the surface's light atoms that it engages. A small imaginary one counts as real, and any under 50 cm⁻¹ is raised to that. Estimated vibrations come from a rule of ours, which turns a gas's rigid motions into soft vibrations and is fitted to calculated ones, so their prefactors are only typical ones. On 919 calculated states, most of them outside that fit, it misses the free energy's thermal part by 12% on average (about 13-fold in a rate at 280 °C), and by far more with bulky ligands, so it's shifted to match a like calculated state where there is one. Every site is taken to cover 0.2 nm², to match the calculated one, to ignore its neighbours and to trap each molecule that strikes it while it's empty. Desorption follows from that by detailed balance. “At once” marks a constant over kT/h, about 10¹³ s⁻¹, where this theory fails and no spread is given. A reaction's rate is how fast an unreacted site is converted for good, if that were its only reaction. A product can fall back until its by-product leaves, or until a further step uses it up, which is assumed to take a second. Only the time that a site spends unreacted is counted, so a rate can exceed that step's. A reaction with no barrier, whose product lies below the bound molecule, is taken straight from the gas, with no wait as that molecule, so its rate is an upper limit. An H atom that splits off an arriving molecule on a metal is assumed not to return. The rate includes the wait for a molecule, so it can't exceed the collisions, and methods that all reach that limit may still differ on the barrier. Tunnelling, other conformers and a weakly bound molecule's free gliding are left out, so the spread isn't the whole error. These are single steps on an ideal face, and not rates of growth.", "celsius": [150, 250, 350], "pressures_Pa": {"precursor": 10, "co-reactant": 100}}, "surfaces": {"Ru(0001)": {"is": "bare Ru(0001)", "work_function_eV": {"r²SCAN+rVV10": 5.15}}, "fluorinated Si₃N₄": {"is": "amorphous Si₃N₄ with 4.3 F and 4.3 NH per nm²", "note": "This is one patch of 1.2 nm² of one glass, whose sites differ from each other and from other patches'. Its top has tetrahedra that share an edge, which may be unusually reactive.", "slab's_band_edges_from_the_vacuum_eV": {"r²SCAN+rVV10": {"highest_filled": -6.24, "lowest_empty": -2.17}, "HSE06-D3(BJ)": {"highest_filled": -6.92, "lowest_empty": -1.94}}}}, "precursor_on_the_clean_surfaces": {"Ru(0001)": {"cell": "1.01 nm², 64 atoms before the gas, 3×3 k-points and 540 eV", "whole_molecule": {"held_by": "9 bonds between its C and the face's Ru, 3 bonds between its O and the face's Ru and 3 bonds between its Ru and the face's Ru", "shortest_distances_Å": {"its C to the face's Ru": 2.13, "its O to the face's Ru": 2.13, "its Ru to the face's Ru": 2.76}, "its_most_stretched_bond": "C–O, by 9%", "bader_charge_of_the_bound_molecule_e": -1.48, "binding_energy_eV": {"r²SCAN+rVV10": -4.14, "rev-vdW-DF2": -3.49, "optB88-vdW": -3.22, "spread": "0.92 eV (22%)"}, "vibrations": "calculated", "desorption": {"log10_prefactor_per_second_at_250_C": 20.8, "log10_rate_constant_per_second": {"r²SCAN+rVV10": [-28.4, -19.0, -12.6], "rev-vdW-DF2": [-20.7, -12.7, -7.4], "optB88-vdW": [-17.4, -10.1, -5.1], "spread": [11.0, 8.9, 7.5]}}}, "fastest_reaction_by_r²SCAN+rVV10_at_250_C": {"equation": "Ru(dmbd)(CO)₃ → Ru(dmbd)(CO)₂* + CO*", "doubts": ["Some of these results are doubtful; see the notes after them."], "sort": "scission of its Ru–CO bond", "bader_charge_of_the_gas's_atoms_at_its_end_e": -1.04, "reaction_energy_eV": {"r²SCAN+rVV10": -4.6, "rev-vdW-DF2": -3.95, "optB88-vdW": -3.8, "spread": "0.80 eV (17%)"}, "vibrations": "calculated", "notes_on_the_results": {"doubts": ["No barrier was found on the path to its product, so its rate is an upper limit.", "Its reaction energy is that of a lower form of the product, to which no way was calculated."]}}, "log10_rate_of_the_fastest_reaction_per_site_per_second": {"r²SCAN+rVV10": [4.2, 4.1, 4.1], "rev-vdW-DF2": [4.2, 4.1, 4.1], "optB88-vdW": [4.2, 4.1, 4.1], "spread": [0.0, 0.0, 0.0]}, "other_reactions": [{"equation": "Ru(dmbd)(CO)₃ → C₉H₉O₃Ru* + H*, by C–H scission", "doubts": ["Some of these results are doubtful; see the notes after them."], "r²SCAN+rVV10": {"top_eV": -3.85, "reaction_energy_eV": -4.82}, "notes_on_the_results": {"doubts": ["In its product's settled form a further bond (Ru–C) is 43% longer than in the gas, and so has all but parted.", "Its reaction energy is that of a lower form of the product, to which no way was calculated."]}}]}, "fluorinated Si₃N₄": {"cell": "1.16 nm², 95 atoms before the gas, 1×1 k-points and 570 eV", "whole_molecule": {"held_by": "1 hydrogen bond between its O and the face's H", "shortest_distances_Å": {"its O to the face's H": 2.23}, "bader_charge_of_the_bound_molecule_e": 0.02, "binding_energy_eV": {"r²SCAN+rVV10": -0.8, "rev-vdW-DF2": -0.69, "optB88-vdW": -0.96, "HSE06-D3(BJ)": -0.9, "ωB97M-V": -0.88, "spread": "0.27 eV (34%)"}, "vibrations": "calculated", "desorption": {"log10_prefactor_per_second_at_250_C": 17.9, "log10_rate_constant_per_second": {"r²SCAN+rVV10": [9.7, 11.3, 12.4], "rev-vdW-DF2": [11.0, 12.4, "at once"], "optB88-vdW": [7.8, 9.7, 11.0], "HSE06-D3(BJ)": [8.5, 10.3, 11.5], "ωB97M-V": [8.8, 10.5, 11.7], "spread": [3.2, 2.7, null]}}}, "fastest_reaction_by_r²SCAN+rVV10_at_250_C": {"equation": "Ru(dmbd)(CO)₃ → Ru(dmbd)(CO)₂* + CO", "doubts": ["Some of these results are doubtful; see the notes after them."], "sort": "loss of its CO to the gas", "lengths_at_its_top_Å": {"Ru–C, parting": 3.05, "Ru–N, forming": 2.9}, "barrier_eV": {"r²SCAN+rVV10": 1.77, "rev-vdW-DF2": 1.77, "optB88-vdW": 1.71, "HSE06-D3(BJ)": 1.77, "ωB97M-V": 1.55, "spread": "0.22 eV (12%)"}, "top_eV": {"r²SCAN+rVV10": 0.97, "rev-vdW-DF2": 1.08, "optB88-vdW": 0.75, "HSE06-D3(BJ)": 0.86, "ωB97M-V": 0.67, "spread": "0.41 eV (42%)"}, "reaction_energy_with_the_by_product_in_the_gas_eV": {"r²SCAN+rVV10": 0.74, "rev-vdW-DF2": 0.83, "optB88-vdW": 0.57, "HSE06-D3(BJ)": 0.58, "ωB97M-V": 0.4, "spread": "0.43 eV (58%)"}, "vibrations": "calculated", "log10_prefactor_per_second_at_250_C": 13.4, "notes_on_the_results": {"doubts": ["Its saddle is DFT's version of a proposed path's top, and wasn't joined to the reactants and the product, so a higher one may lie on the way."]}}, "log10_rate_of_the_fastest_reaction_per_site_per_second": {"r²SCAN+rVV10": [-13.0, -10.7, -9.0], "rev-vdW-DF2": [-14.4, -11.7, -9.9], "optB88-vdW": [-10.4, -8.5, -7.3], "HSE06-D3(BJ)": [-11.8, -9.6, -8.2], "ωB97M-V": [-9.5, -7.8, -6.6], "spread": [4.9, 3.9, 3.3]}, "other_reactions": [{"equation": "N–H* + Ru(dmbd)(CO)₃ → N–Ru(CO)₃(dmbd·H)*", "r²SCAN+rVV10": {"top_eV": 1.09, "reaction_energy_eV": -0.15}, "notes_on_the_results": {"doubts": ["At 250 °C its product mostly falls back."]}}, {"equation": "Ru(dmbd)(CO)₃ → RuC₉H₁₀O₃*, with new covalent bonds", "r²SCAN+rVV10": {"top_eV": 1.25, "reaction_energy_eV": -0.46}}]}}, "co_reactant_on_the_clean_surface": {"Ru(0001)": {"cell": "1.01 nm², 64 atoms before the gas, 3×3 k-points and 510 eV", "doubts": ["Some of these results are doubtful; see the notes after them."], "whole_molecule": {"held_by": "2 bonds between its H and the face's Ru", "shortest_distances_Å": {"its H to the face's Ru": 1.7}, "its_most_stretched_bond": "H–H, by 28%", "bader_charge_of_the_bound_molecule_e": -0.07, "binding_energy_eV": {"r²SCAN+rVV10": -0.68, "rev-vdW-DF2": -0.51, "optB88-vdW": -0.43, "spread": "0.25 eV (37%)"}, "vibrations": "calculated", "desorption": {"log10_prefactor_per_second_at_250_C": 14.7, "log10_rate_constant_per_second": {"r²SCAN+rVV10": [7.1, 8.5, 9.5], "rev-vdW-DF2": [9.1, 10.2, 10.9], "optB88-vdW": [10.1, 11.0, 11.6], "spread": [3.0, 2.5, 2.1]}}}, "fastest_reaction_by_r²SCAN+rVV10_at_250_C": {"equation": "H₂ → H* + H*", "doubts": ["Some of these results are doubtful; see the notes after them."], "sort": "scission of its H–H bond", "lengths_at_its_top_Å": {"H–H, parting": 1.17}, "bader_charge_of_the_gas's_atoms_at_its_end_e": -0.56, "barrier_eV": {"r²SCAN+rVV10": 0.02, "rev-vdW-DF2": 0.03, "optB88-vdW": 0.04, "spread": "0.02 eV"}, "top_eV": {"r²SCAN+rVV10": -0.66, "rev-vdW-DF2": -0.48, "optB88-vdW": -0.38, "spread": "0.28 eV (42%)"}, "reaction_energy_eV": {"r²SCAN+rVV10": -1.38, "rev-vdW-DF2": -1.17, "optB88-vdW": -1.04, "spread": "0.34 eV (25%)"}, "vibrations": "calculated", "notes_on_the_results": {"doubts": ["By r²SCAN+rVV10 at 250 °C its H could return within a second, so its rate holds only if that H is carried off."]}}, "log10_rate_of_the_fastest_reaction_per_site_per_second": {"r²SCAN+rVV10": [6.3, 6.2, 6.2], "rev-vdW-DF2": [6.3, 6.2, 6.2], "optB88-vdW": [6.3, 6.2, 6.2], "spread": [0.0, 0.0, 0.0]}, "notes_on_the_results": {"doubts": ["The bound molecule has a bond far longer than in the gas (H–H, by 28%), so it's only loosely called whole."]}}}, "comparison": {"about": "These are calculated steps on ideal slabs, and no forecast of whether or where a film grows, even where the methods agree. A rule that we built on such steps called 22 of 50 published cases of selective deposition rightly (44%), where always saying “no selectivity” gets 25. What follows comes from the same states as the rates above. The precursor's uptake is how often an empty site gains it for at least a second. Where the bound molecule stays that long, every collision is assumed to count, less any that a calculated saddle before that state turns back. Otherwise it's the collisions times the chance of its likeliest reaction that leaves its central atom there. It has a range where a product can fall back or carry that atom off, or where the whole molecule, if it ignored its neighbours, would fill most sites but leaves within a second, as the further step that uses that state up takes a second or no time. Where r²SCAN+rVV10 has a by-product leave within that second, its calculated exit is the further step, and gives no range.", "log10_of_the_precursor's_uptake_on_Ru(0001)_over_that_on_fluorinated Si₃N₄": {"r²SCAN+rVV10": [17.2, 14.8, 13.1], "rev-vdW-DF2": [18.6, 15.9, 14.1], "optB88-vdW": [14.6, 12.7, 11.4], "spread": [4.0, 3.2, 2.7]}, "at_250_C": "By r²SCAN+rVV10, on Ru(0001) the precursor binds by 4.1 eV and stays, and is assumed to be taken up at every collision, which is an upper limit, as any barrier on its way in is left out. On fluorinated Si₃N₄ the precursor is taken up by reacting (Ru(dmbd)(CO)₃ → Ru(dmbd)(CO)₂* + CO), at under 10^-10 s⁻¹. On fluorinated Si₃N₄ part of that reaction's way has no calculated top, so the rate may be too high. Its calculated uptake is at least tenfold faster on Ru(0001) by all 3 methods."}}